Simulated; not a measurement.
{"formula": "GeSb2Te4", "space_group": "R3m", "property": "point defect", "of": {"defect": "Ge on Sb's site", "site": ["Sb", "3a", 0, 0, 0.2422]}, "method": {"name": "DD-RSH-CAM supercell at one k-point, with the atoms held where r²SCAN+rVV10 left them after a search in PBEsol, and corrected for its size", "program": "VASP 6.6.1, with our DFT code for the band gap and the permittivities, and pydefect 0.10.1 for the correction", "known_error": "This sort of defect wasn't checked systematically, but donors' levels deeper than 0.1 eV were 0.4 eV from measured ones on average, and anion vacancies' 0.2 eV."}, "notes": ["Those differ slightly, which adds to the error of any difference between the runs, and can by itself fail a check.", "Only the nearest neighbours are listed, so longer bonds may be left out.", "A shallow level's depth isn't the hybrid's own, since the model takes its mass and permittivity from the study in r²SCAN.", "The remaining notes are on the crystal's structure and ground state.", "Without spin–orbit coupling, a narrow gap in r²SCAN+rVV10 of a compound of Sb, Te, Hg or Tl can be too wide as well as too narrow.", "With spin–orbit coupling a gap in r²SCAN+rVV10 is usually too narrow, so it needn't be nearer the real one than the gap without."], "caution": "Some of these results are doubtful; see the notes after them.", "values": {"host_band_gap_eV": 0.33, "stable_charges": [0, -1], "transition_levels": [{"charges": "0/-1", "above_valence_band_eV": 0.0, "below_conduction_band_eV": 0.33, "kind": "shallow acceptor"}]}, "structure": {"cell": {"a": 4.223, "c": 42.779}, "sites": [["Ge", "3a", 0, 0, 0], ["Sb", "3a", 0, 0, 0.2422], ["Sb", "3a", 0, 0, 0.4816], ["Te", "3a", 0, 0, 0.1081], ["Te", "3a", 0, 0, 0.3663], ["Te", "3a", 0, 0, 0.6164], ["Te", "3a", 0, 0, 0.8624]], "relaxed_in": "r²SCAN+rVV10", "starting_structure": "a calculated one from the Materials Project"}, "ground_state": {"method": "r²SCAN+rVV10", "program": "our DFT code", "energy_above_hull_meV_per_atom": 17, "magnetic_order": "none"}, "notes_on_the_results": {"notes": ["Charges from +1 to −1 were calculated, in a supercell of 49 atoms whose images lie 11.2 Å apart. There, at one mean-value k-point, away from Γ, VASP relaxed nine defect structures with PBEsol, and then, with r²SCAN+rVV10, the best at each charge that the defect held. A relaxation stops, often at its first step in the second functional, once it is predicted to gain under 4 meV more in the first or 8 meV in the second, and that gain is counted. One that runs out of steps may have up to 50 meV left. The size correction (after Kumagai and Oba) uses a static permittivity of 23 to 141 by axis, from our DFT code's perturbation theory with r²SCAN. That functional gives this crystal a direct gap of only 0.33 eV, so the permittivity is a rough one, from a coarse k-mesh that avoids the points of high symmetry. Of two sites it is on the one that is lowest at a charge of −1, by 0.04 eV in PBEsol. Its other charges were started only there, and on another site its levels may differ.", "VASP then ran DD-RSH-CAM on two of the defect's structures and on the perfect cell, with the atoms held. Those are the states that were stable in r²SCAN or might become so, and the hybrid hasn't tested any other charge. The valence-band top is the perfect cell's highest level, moved by r²SCAN's step from its k-point to the true top, and the gap of 0.3 eV is DD-RSH-CAM's by our DFT code. Spin–orbit coupling is left out, and may narrow that gap by up to a few tenths of an eV. DD-RSH-CAM's share of exact exchange falls from 100% at short range to 2% at long range, which is the inverse of the crystal's electronic permittivity, and is half way between at 0.4 Å.", "As the Fermi level rises through the gap, the defect's charge goes from 0 to −1. (0/−1) is shallow: no deeper state of its hole was found, and a hydrogen-like model with a calculated band mass of 0.25 free-electron masses binds it by under 0.01 eV. No positive state was found to be stable in the gap.", "Counting from the valence-band top, the study from r²SCAN+rVV10's energies, in HSE06's gap of 0.4 eV, has (0/−1) shallow, under 0.01 eV from the valence-band top by a hydrogen-like model.", "At a charge of −1, it has 6 Te at 2.87 to 3.09 Å, where Sb had 6 Te at 3.00 to 3.15 Å.", "In DD-RSH-CAM some of the charge is in a band at a charge of 0, so that state is left out.", "These further numbers aren't settled. A state at a charge of 0 isn't counted, since some of the charge is in a band. If it is counted, then by DD-RSH-CAM's own states, at 0 and −1, (0/−1) lies 0.32 eV inside the valence band. The energy of so spread a hole depends on the cell. At its one k-point, the perfect crystal's highest filled level lies 0.34 eV below the valence-band top, and the hole gains up to 0.05 eV by exchange with itself.", "The remaining notes are on the crystal's structure and ground state.", "The crystal's relaxation moved far from the starting structure.", "Another structure of this formula, one from Alexandria in space group R-3m, lies 9 meV per atom below the crystal."]}, "run_times": {"this_property": ["Our DFT code, r²SCAN DFPT permittivity and Born charges with their ground state (7 atoms, 196 k-points, 3,136-point k-mesh for the density and further k-points of its own for the field's response): 3.6 min on 16 vCPUs (AMD EPYC).", "Our DFT code, RPA@r²SCAN dielectric matrix at one q-point with its ground state (7 atoms, 4 k-points, 919 empty bands, 150 eV screening cutoff): 15 s on 16 vCPUs (AMD EPYC).", "Our DFT code, DD-RSH-CAM single point (7 atoms, 100 k-points): 38 min on 16 vCPUs (AMD EPYC).", "Our DFT code, DD-RSH-CAM's screened stand-in single point with band energies, 5 runs (7 atoms, 100 k-points): from 48 min (bands at 5 k-points) to 83 min (bands at 19 k-points) on 16 vCPUs (AMD EPYC), summing to 5.7 h.", "Our DFT code, r²SCAN single point, 2 runs (7 atoms): 5 s (49 k-points) and 11 s (196 k-points) on 4 vCPUs (AMD EPYC).", "Our DFT code, r²SCAN single point with band energies, 7 runs (7 atoms): from 9 s (100 k-points, bands at 4 k-points) to 18 s (121 k-points, bands at 88 k-points) on 4 vCPUs (AMD EPYC), summing to 84 s.", "Our DFT code, HSE06 single point with band energies, 2 runs (7 atoms, 100 k-points): 30 min (bands at 3 k-points) and 34 min (bands at 5 k-points) on 16 vCPUs (AMD EPYC).", "Our DFT code, r²SCAN DFPT permittivity and Born charges with their ground state (7 atoms, 49 k-points): 7.0 min on 4 vCPUs (AMD EPYC).", "Our DFT code, r²SCAN DFPT Γ-point phonons with their ground state (7 atoms, 49 k-points): 7.3 min on 16 vCPUs (AMD EPYC).", "pydefect, finite-size charge corrections, 9 runs: 2 to 3 s each on 4 vCPUs (AMD EPYC), summing to 24 s.", "Its runs, timed or not, include those on the perfect crystal, and the semilocal search for the defect's structures."]}}